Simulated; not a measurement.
{"material": "monolayer WSSe (Se side down) on Ti(10-10)", "family": "contacts to monolayer semiconductors", "design": {"channel": "Se-down-WSSe", "contact": "Ti", "face": "(10-10)"}, "system": "monolayer WSSe (Se side down) on Ti(10-10)", "channel": "WSSe (Se side down)", "contact": "Ti", "contact_structure": "hcp", "contact_face": "(10-10)", "method": "One unstrained sheet on a slab of the contact, relaxed in r²SCAN+rVV10 by our DFT code, with 0.1 eV of Gaussian smearing, from a structure that the learned potential PET-MAD had chosen and relaxed. The free sheet's HSE06 band edges, with spin–orbit shifts from r²SCAN in VASP, are placed by the electrostatic potential at the sheet's innermost atoms. The values are the cells' weighted mean.", "check_against_measurements": {"summary": "Against published spectra of 18 monolayers on clean conductors (such as those of Bruix et al.), hole barriers were 0.20 eV off (root mean square, and 0.64 at worst), and the change from one channel to another 0.13 eV off, while three monolayer transistors' electron barriers (Xing et al. and Liu et al.) were 0.16 to 0.63 eV under the calculated ones. The change from one contact to another is much less sure: in those spectra it was 0.23 eV off, no better than predicting no change (0.20), and in devices, mostly of thicker flakes that were calculated as one sheet, it was 0.34 eV off against 0.42, a gain that rests on one laboratory's series, with only 5 of 14 large calculated changes measured at half their size or more. One more measured contact gave no result, as its relaxation didn't settle. A later comparison, with one spectrum each of MoSSe, WSSe, PtTe₂, phosphorene, arsenene and PbI₂ (such as that of Sakano et al.), was worse: their hole barriers were 0.38 eV off (0.73 for phosphorene), and a change of channel 0.41 eV, against 0.73 for predicting none. Beyond those, only the dichalcogenides of Mo and W, PtSe₂, InSe and GaSe were compared. The other properties, the metallic compounds and most of the other contacts weren't.", "properties": {"electron barrier": {"bar": "missed, with an error of 0.23 eV in a change of contact in spectra, against 0.20 for predicting no change, though it met the bar in devices and, over all the spectra, for a change of channel", "least_change_taken_as_resolved": "0.45 eV"}, "hole barrier": {"bar": "missed, with an error of 0.23 eV in a change of contact in spectra, against 0.20 for predicting no change, though it met the bar in devices and, over all the spectra, for a change of channel", "least_change_taken_as_resolved": "0.45 eV"}}, "failed": {"a barrier's change between two contacts, against spectra": "an error in a change of 0.23 eV, against a bar of 0.40 and 0.20 for predicting no change, though it beat that against devices"}}, "limits": "This is an ideal, clean and static contact to an undoped sheet, unlike a metal that is evaporated straight onto one. The free sheet's edges are moved rigidly, which leaves out the contact's screening of the gap and the mixing of their states. Barriers read from transistors can be far lower. Only pure Fe, Co and Ni have spin, and no charge density wave is looked for, though a contact's free top layer can relax into one. The sheet can shift one thin slab's work function by up to about 0.3 eV.", "notes": ["its edges are moved with the potential at its middle, so once carriers enter a band that lies on one side, the barriers can be off by about 0.3 eV"], "caution": "Some of these results are doubtful; see the notes after them.", "definitions": "The electron barrier is the sheet's conduction edge less the Fermi level, and the hole barrier the Fermi level less its valence edge. The spacing is between the two facing planes of atoms. The work of separation parts the two without letting either relax.", "free_sheet": {"structure": "Janus 2H", "lattice_A": [3.233, 3.233], "ionisation_energy_eV": 5.216, "electron_affinity_eV": 3.286}, "values": {"electron_barrier_eV": 0.858, "hole_barrier_eV": 1.072, "work_function_of_slab_underside_eV": 3.966, "vacuum_level_change_on_adding_sheet_eV": 0.869, "rigid_work_of_separation_J_per_m2": 1.534, "spacing_between_outer_planes_A": 2.138}, "cells": [{"contact_thickness": "8 planes", "contact_strains": [0.0149, -0.0121], "area_A2": 108.62, "weight": 0.5, "values": {"electron_barrier_eV": 0.863, "hole_barrier_eV": 1.067, "work_function_of_slab_underside_eV": 3.961, "vacuum_level_change_on_adding_sheet_eV": 0.879, "rigid_work_of_separation_J_per_m2": 1.539, "spacing_between_outer_planes_A": 2.136}, "largest_force_eV_per_A": 0.031, "structure_from_learned_potential": {"cell_A": [[-9.699, 0.0, 0.0], [3.233, -11.199, 0.0], [0.0, 0.0, 27.666]], "symbols": ["W", "S", "Se", "W", "S", "Se", "W", "S", "Se", "W", "S", "Se", "W", "S", "Se", "W", "S", "Se", "W", "S", "Se", "W", "S", "Se", "W", "S", "Se", "W", "S", "Se", "W", "S", "Se", "W", "S", "Se", "Ti", "Ti", "Ti", "Ti", "Ti", "Ti", "Ti", "Ti", "Ti", "Ti", "Ti", "Ti", "Ti", "Ti", "Ti", "Ti", "Ti", "Ti", "Ti", "Ti", "Ti", "Ti", "Ti", "Ti", "Ti", "Ti", "Ti", "Ti", "Ti", "Ti", "Ti", "Ti", "Ti", "Ti", "Ti", "Ti", "Ti", "Ti", "Ti", "Ti", "Ti", "Ti", "Ti", "Ti", "Ti", "Ti", "Ti", "Ti", "Ti", "Ti", "Ti", "Ti", "Ti", "Ti", "Ti", "Ti", "Ti", "Ti", "Ti", "Ti", "Ti", "Ti", "Ti", "Ti"], "positions_A": [[-9.591, -12.829, 19.071], [-9.69, -10.98, 20.588], [-9.601, -10.995, 17.191], [-11.271, -10.074, 19.0], [-11.254, -8.223, 20.558], [-11.149, -8.128, 17.275], [-12.866, -7.319, 19.029], [-12.825, -5.413, 20.56], [-12.787, -5.327, 17.431], [-6.413, -12.874, 19.167], [-6.373, -10.959, 20.645], [-6.393, -11.0, 17.504], [-8.048, -10.085, 19.128], [-7.975, -8.191, 20.626], [-7.981, -8.198, 17.481], [-9.614, -7.237, 19.113], [-9.607, -5.396, 20.662], [-9.592, -5.392, 17.37], [-11.15, -4.391, 19.108], [-11.269, -2.568, 20.666], [-11.195, -2.567, 17.326], [-3.133, -12.846, 19.109], [-3.134, -10.97, 20.594], [-3.256, -11.046, 17.265], [-4.726, -10.005, 19.087], [-4.717, -8.182, 20.62], [-4.79, -8.217, 17.177], [-6.302, -7.252, 19.094], [-6.35, -5.421, 20.656], [-6.372, -5.428, 17.34], [-7.978, -4.508, 19.139], [-7.975, -2.604, 20.661], [-8.008, -2.615, 17.495], [-4.812, -4.473, 19.095], [-4.74, -2.593, 20.605], [-4.763, -2.595, 17.386], [-4.322, -1.449, 15.153], [0.065, 0.005, 15.011], [-3.685, -4.222, 15.192], [0.953, -2.74, 15.081], [-2.942, -7.073, 15.488], [1.667, -5.578, 15.217], [-1.778, -9.903, 15.486], [2.363, -8.433, 15.053], [0.7, -10.652, 14.436], [-4.596, -9.083, 14.507], [-1.715, -2.328, 14.619], [-6.992, -0.58, 14.509], [-1.001, -5.043, 14.459], [-6.269, -3.45, 14.34], [-0.238, -7.753, 14.381], [-5.453, -6.325, 14.411], [-4.85, 0.0, 12.774], [2.829, -9.8, 12.774], [-4.041, -2.8, 12.774], [0.404, -1.4, 12.774], [-3.233, -5.6, 12.774], [1.212, -4.2, 12.774], [-2.425, -8.4, 12.774], [2.021, -7.0, 12.774], [0.202, -9.1, 11.962], [-5.052, -7.7, 11.962], [-2.223, -0.7, 11.962], [-4.243, -10.5, 11.962], [-1.414, -3.5, 11.962], [-6.668, -2.1, 11.962], [-0.606, -6.3, 11.962], [-5.86, -4.9, 11.962], [-2.021, -9.8, 10.227], [2.425, -8.4, 10.227], [-4.445, -1.4, 10.227], [0.0, 0.0, 10.227], [-3.637, -4.2, 10.227], [0.808, -2.8, 10.227], [-2.829, -7.0, 10.227], [1.616, -5.6, 10.227], [-0.202, -7.7, 9.404], [-5.456, -6.3, 9.404], [0.606, -10.5, 9.404], [-4.647, -9.1, 9.404], [-1.819, -2.1, 9.404], [-7.072, -0.7, 9.404], [-1.01, -4.9, 9.404], [-6.264, -3.5, 9.404], [-2.425, -8.4, 7.809], [2.021, -7.0, 7.809], [-4.85, 0.0, 7.809], [2.829, -9.8, 7.809], [-4.041, -2.8, 7.809], [0.404, -1.4, 7.809], [-3.233, -5.6, 7.809], [1.212, -4.2, 7.809], [-0.606, -6.3, 7.0], [-5.86, -4.9, 7.0], [0.202, -9.1, 7.0], [-5.052, -7.7, 7.0], [-2.223, -0.7, 7.0], [-4.243, -10.5, 7.0], [-1.414, -3.5, 7.0], [-6.668, -2.1, 7.0]]}, "structure_after_dft": {"cell_A": [[-9.699, 0.0, 0.0], [3.233, -11.199, 0.0], [0.0, 0.0, 27.666]], "symbols": ["W", "S", "Se", "W", "S", "Se", "W", "S", "Se", "W", "S", "Se", "W", "S", "Se", "W", "S", "Se", "W", "S", "Se", "W", "S", "Se", "W", "S", "Se", "W", "S", "Se", "W", "S", "Se", "W", "S", "Se", "Ti", "Ti", "Ti", "Ti", "Ti", "Ti", "Ti", "Ti", "Ti", "Ti", "Ti", "Ti", "Ti", "Ti", "Ti", "Ti", "Ti", "Ti", "Ti", "Ti", "Ti", "Ti", "Ti", "Ti", "Ti", "Ti", "Ti", "Ti", "Ti", "Ti", "Ti", "Ti", "Ti", "Ti", "Ti", "Ti", "Ti", "Ti", "Ti", "Ti", "Ti", "Ti", "Ti", "Ti", "Ti", "Ti", "Ti", "Ti", "Ti", "Ti", "Ti", "Ti", "Ti", "Ti", "Ti", "Ti", "Ti", "Ti", "Ti", "Ti", "Ti", "Ti", "Ti", "Ti"], "positions_A": [[-9.755, -12.696, 19.128], [-9.873, -10.793, 20.597], [-9.752, -10.836, 17.272], [-11.493, -9.921, 19.024], [-11.434, -8.048, 20.557], [-11.305, -7.978, 17.284], [-13.058, -7.16, 19.039], [-13.008, -5.262, 20.578], [-12.997, -5.146, 17.434], [-6.609, -12.72, 19.223], [-6.543, -10.769, 20.663], [-6.566, -10.821, 17.547], [-8.219, -9.861, 19.166], [-8.159, -7.986, 20.652], [-8.165, -7.988, 17.473], [-9.79, -7.039, 19.129], [-9.816, -5.22, 20.697], [-9.782, -5.168, 17.375], [-11.349, -4.2, 19.144], [-11.454, -2.411, 20.742], [-11.384, -2.389, 17.331], [-3.302, -12.626, 19.161], [-3.304, -10.777, 20.662], [-3.458, -10.911, 17.214], [-4.859, -9.825, 19.12], [-4.896, -7.998, 20.645], [-4.99, -8.067, 17.109], [-6.493, -7.066, 19.125], [-6.546, -5.254, 20.712], [-6.587, -5.228, 17.393], [-8.169, -4.32, 19.201], [-8.154, -2.408, 20.702], [-8.183, -2.417, 17.542], [-5.007, -4.319, 19.146], [-4.927, -2.425, 20.651], [-4.956, -2.438, 17.447], [-4.434, -1.512, 15.157], [0.026, 0.021, 15.064], [-3.634, -4.171, 15.142], [0.876, -2.665, 15.116], [-3.076, -6.959, 15.547], [1.569, -5.663, 15.186], [-1.871, -9.802, 15.523], [2.369, -8.4, 15.127], [0.595, -10.544, 14.441], [-4.648, -8.991, 14.509], [-1.779, -2.15, 14.522], [-7.034, -0.565, 14.485], [-1.006, -4.953, 14.453], [-6.282, -3.455, 14.346], [-0.258, -7.724, 14.374], [-5.51, -6.257, 14.392], [-4.85, 0.0, 12.765], [2.829, -9.8, 12.765], [-4.041, -2.8, 12.765], [0.404, -1.4, 12.765], [-3.233, -5.6, 12.765], [1.212, -4.2, 12.765], [-2.425, -8.4, 12.765], [2.021, -7.0, 12.765], [0.202, -9.1, 11.931], [-5.052, -7.7, 11.931], [-2.223, -0.7, 11.931], [-4.243, -10.5, 11.931], [-1.414, -3.5, 11.931], [-6.668, -2.1, 11.931], [-0.606, -6.3, 11.931], [-5.86, -4.9, 11.931], [-2.021, -9.8, 10.249], [2.425, -8.4, 10.249], [-4.445, -1.4, 10.249], [0.0, 0.0, 10.249], [-3.637, -4.2, 10.249], [0.808, -2.8, 10.249], [-2.829, -7.0, 10.249], [1.616, -5.6, 10.249], [-0.202, -7.7, 9.395], [-5.456, -6.3, 9.395], [0.606, -10.5, 9.395], [-4.647, -9.1, 9.395], [-1.819, -2.1, 9.395], [-7.072, -0.7, 9.395], [-1.01, -4.9, 9.395], [-6.264, -3.5, 9.395], [-2.425, -8.4, 7.776], [2.021, -7.0, 7.776], [-4.85, 0.0, 7.776], [2.829, -9.8, 7.776], [-4.041, -2.8, 7.776], [0.404, -1.4, 7.776], [-3.233, -5.6, 7.776], [1.212, -4.2, 7.776], [-0.606, -6.3, 6.953], [-5.86, -4.9, 6.953], [0.202, -9.1, 6.953], [-5.052, -7.7, 6.953], [-2.223, -0.7, 6.953], [-4.243, -10.5, 6.953], [-1.414, -3.5, 6.953], [-6.668, -2.1, 6.953]]}}, {"contact_thickness": "10 planes", "contact_strains": [0.0149, -0.0121], "area_A2": 108.62, "weight": 0.5, "values": {"electron_barrier_eV": 0.852, "hole_barrier_eV": 1.078, "work_function_of_slab_underside_eV": 3.971, "vacuum_level_change_on_adding_sheet_eV": 0.859, "rigid_work_of_separation_J_per_m2": 1.53, "spacing_between_outer_planes_A": 2.14}, "largest_force_eV_per_A": 0.033, "structure_from_learned_potential": {"cell_A": [[-9.699, 0.0, 0.0], [3.233, -11.199, 0.0], [0.0, 0.0, 30.232]], "symbols": ["W", "S", "Se", "W", "S", "Se", "W", "S", "Se", "W", "S", "Se", "W", "S", "Se", "W", "S", "Se", "W", "S", "Se", "W", "S", "Se", "W", "S", "Se", "W", "S", "Se", "W", "S", "Se", "W", "S", "Se", "Ti", "Ti", "Ti", "Ti", "Ti", "Ti", "Ti", "Ti", "Ti", "Ti", "Ti", "Ti", "Ti", "Ti", "Ti", "Ti", "Ti", "Ti", "Ti", "Ti", "Ti", "Ti", "Ti", "Ti", "Ti", "Ti", "Ti", "Ti", "Ti", "Ti", "Ti", "Ti", "Ti", "Ti", "Ti", "Ti", "Ti", "Ti", "Ti", "Ti", "Ti", "Ti", "Ti", "Ti", "Ti", "Ti", "Ti", "Ti", "Ti", "Ti", "Ti", "Ti", "Ti", "Ti", "Ti", "Ti", "Ti", "Ti", "Ti", "Ti", "Ti", "Ti", "Ti", "Ti", "Ti", "Ti", "Ti", "Ti", "Ti", "Ti", "Ti", "Ti", "Ti", "Ti", "Ti", "Ti", "Ti", "Ti", "Ti", "Ti"], "positions_A": [[-8.322, -17.057, 21.662], [-8.37, -15.226, 23.223], [-8.392, -15.232, 19.91], [-9.998, -14.312, 21.706], [-9.995, -12.407, 23.227], [-10.028, -12.419, 20.062], [-11.667, -11.479, 21.733], [-11.626, -9.564, 23.211], [-11.646, -9.605, 20.069], [-5.188, -17.124, 21.597], [-5.146, -15.218, 23.127], [-5.108, -15.132, 19.999], [-6.832, -14.278, 21.662], [-6.76, -12.396, 23.171], [-6.783, -12.4, 19.953], [-8.386, -11.45, 21.675], [-8.387, -9.575, 23.159], [-8.509, -9.651, 19.831], [-9.979, -8.609, 21.652], [-9.97, -6.787, 23.186], [-10.044, -6.822, 19.744], [-1.935, -17.041, 21.681], [-1.928, -15.2, 23.23], [-1.913, -15.197, 19.938], [-3.471, -14.195, 21.675], [-3.59, -12.372, 23.232], [-3.516, -12.372, 19.892], [-5.145, -11.433, 21.637], [-5.244, -9.586, 23.154], [-5.155, -9.6, 19.757], [-6.825, -8.679, 21.567], [-6.809, -6.828, 23.125], [-6.704, -6.732, 19.844], [-3.603, -8.69, 21.693], [-3.529, -6.797, 23.193], [-3.535, -6.802, 20.048], [-4.295, -1.34, 17.646], [0.128, -0.053, 17.722], [-3.582, -4.18, 17.787], [0.76, -2.825, 17.761], [-2.892, -7.035, 17.619], [1.503, -5.678, 18.057], [-1.954, -9.798, 17.576], [2.672, -8.507, 18.055], [0.689, -10.382, 17.064], [-4.551, -9.258, 16.992], [-1.822, -2.053, 16.894], [-6.965, -0.937, 17.18], [-1.004, -4.929, 16.966], [-6.253, -3.65, 17.015], [-0.148, -7.686, 17.066], [-5.489, -6.357, 16.936], [-4.85, 0.0, 15.334], [2.829, -9.8, 15.334], [-4.041, -2.8, 15.334], [0.404, -1.4, 15.334], [-3.233, -5.6, 15.334], [1.212, -4.2, 15.334], [-2.425, -8.4, 15.334], [2.021, -7.0, 15.334], [0.202, -9.1, 14.509], [-5.052, -7.7, 14.509], [-2.223, -0.7, 14.509], [-4.243, -10.5, 14.509], [-1.414, -3.5, 14.509], [-6.668, -2.1, 14.509], [-0.606, -6.3, 14.509], [-5.86, -4.9, 14.509], [-2.021, -9.8, 12.795], [2.425, -8.4, 12.795], [-4.445, -1.4, 12.795], [0.0, 0.0, 12.795], [-3.637, -4.2, 12.795], [0.808, -2.8, 12.795], [-2.829, -7.0, 12.795], [1.616, -5.6, 12.795], [-0.202, -7.7, 11.959], [-5.456, -6.3, 11.959], [0.606, -10.5, 11.959], [-4.647, -9.1, 11.959], [-1.819, -2.1, 11.959], [-7.072, -0.7, 11.959], [-1.01, -4.9, 11.959], [-6.264, -3.5, 11.959], [-2.425, -8.4, 10.251], [2.021, -7.0, 10.251], [-4.85, 0.0, 10.251], [2.829, -9.8, 10.251], [-4.041, -2.8, 10.251], [0.404, -1.4, 10.251], [-3.233, -5.6, 10.251], [1.212, -4.2, 10.251], [-0.606, -6.3, 9.407], [-5.86, -4.9, 9.407], [0.202, -9.1, 9.407], [-5.052, -7.7, 9.407], [-2.223, -0.7, 9.407], [-4.243, -10.5, 9.407], [-1.414, -3.5, 9.407], [-6.668, -2.1, 9.407], [-2.829, -7.0, 7.823], [1.616, -5.6, 7.823], [-2.021, -9.8, 7.823], [2.425, -8.4, 7.823], [-4.445, -1.4, 7.823], [0.0, 0.0, 7.823], [-3.637, -4.2, 7.823], [0.808, -2.8, 7.823], [-1.01, -4.9, 7.0], [-6.264, -3.5, 7.0], [-0.202, -7.7, 7.0], [-5.456, -6.3, 7.0], [0.606, -10.5, 7.0], [-4.647, -9.1, 7.0], [-1.819, -2.1, 7.0], [-7.072, -0.7, 7.0]]}, "structure_after_dft": {"cell_A": [[-9.699, 0.0, 0.0], [3.233, -11.199, 0.0], [0.0, 0.0, 30.232]], "symbols": ["W", "S", "Se", "W", "S", "Se", "W", "S", "Se", "W", "S", "Se", "W", "S", "Se", "W", "S", "Se", "W", "S", "Se", "W", "S", "Se", "W", "S", "Se", "W", "S", "Se", "W", "S", "Se", "W", "S", "Se", "Ti", "Ti", "Ti", "Ti", "Ti", "Ti", "Ti", "Ti", "Ti", "Ti", "Ti", "Ti", "Ti", "Ti", "Ti", "Ti", "Ti", "Ti", "Ti", "Ti", "Ti", "Ti", "Ti", "Ti", "Ti", "Ti", "Ti", "Ti", "Ti", "Ti", "Ti", "Ti", "Ti", "Ti", "Ti", "Ti", "Ti", "Ti", "Ti", "Ti", "Ti", "Ti", "Ti", "Ti", "Ti", "Ti", "Ti", "Ti", "Ti", "Ti", "Ti", "Ti", "Ti", "Ti", "Ti", "Ti", "Ti", "Ti", "Ti", "Ti", "Ti", "Ti", "Ti", "Ti", "Ti", "Ti", "Ti", "Ti", "Ti", "Ti", "Ti", "Ti", "Ti", "Ti", "Ti", "Ti", "Ti", "Ti", "Ti", "Ti"], "positions_A": [[-8.52, -16.888, 21.683], [-8.57, -15.072, 23.27], [-8.611, -15.048, 19.953], [-10.194, -14.138, 21.759], [-10.179, -12.226, 23.26], [-10.206, -12.236, 20.1], [-11.867, -11.338, 21.78], [-11.803, -9.389, 23.222], [-11.825, -9.441, 20.104], [-5.386, -16.973, 21.599], [-5.335, -15.078, 23.138], [-5.325, -14.963, 19.99], [-7.03, -14.137, 21.703], [-6.951, -12.244, 23.209], [-6.98, -12.255, 20.003], [-8.559, -11.245, 21.719], [-8.562, -9.397, 23.221], [-8.714, -9.528, 19.774], [-10.12, -8.447, 21.679], [-10.154, -6.618, 23.204], [-10.247, -6.687, 19.677], [-2.116, -16.857, 21.688], [-2.143, -15.038, 23.255], [-2.109, -14.988, 19.936], [-3.678, -14.019, 21.7], [-3.78, -12.229, 23.298], [-3.712, -12.207, 19.887], [-5.314, -11.313, 21.685], [-5.433, -9.411, 23.156], [-5.317, -9.451, 19.83], [-7.053, -8.539, 21.582], [-6.994, -6.666, 23.116], [-6.87, -6.594, 19.846], [-3.779, -8.481, 21.724], [-3.72, -6.607, 23.211], [-3.726, -6.608, 20.031], [-4.382, -1.267, 17.673], [0.01, -0.109, 17.714], [-3.694, -4.257, 17.748], [0.799, -2.778, 17.698], [-2.892, -7.005, 17.683], [1.364, -5.57, 18.095], [-2.002, -9.784, 17.621], [2.562, -8.406, 18.066], [0.633, -10.356, 17.046], [-4.66, -9.143, 16.994], [-1.844, -2.053, 16.897], [-7.039, -0.752, 17.082], [-1.065, -4.855, 16.944], [-6.264, -3.55, 17.0], [-0.21, -7.594, 17.071], [-5.503, -6.32, 16.921], [-4.85, 0.0, 15.325], [2.829, -9.8, 15.325], [-4.041, -2.8, 15.325], [0.404, -1.4, 15.325], [-3.233, -5.6, 15.325], [1.212, -4.2, 15.325], [-2.425, -8.4, 15.325], [2.021, -7.0, 15.325], [0.202, -9.1, 14.49], [-5.052, -7.7, 14.49], [-2.223, -0.7, 14.49], [-4.243, -10.5, 14.49], [-1.414, -3.5, 14.49], [-6.668, -2.1, 14.49], [-0.606, -6.3, 14.49], [-5.86, -4.9, 14.49], [-2.021, -9.8, 12.798], [2.425, -8.4, 12.798], [-4.445, -1.4, 12.798], [0.0, 0.0, 12.798], [-3.637, -4.2, 12.798], [0.808, -2.8, 12.798], [-2.829, -7.0, 12.798], [1.616, -5.6, 12.798], [-0.202, -7.7, 11.952], [-5.456, -6.3, 11.952], [0.606, -10.5, 11.952], [-4.647, -9.1, 11.952], [-1.819, -2.1, 11.952], [-7.072, -0.7, 11.952], [-1.01, -4.9, 11.952], [-6.264, -3.5, 11.952], [-2.425, -8.4, 10.274], [2.021, -7.0, 10.274], [-4.85, 0.0, 10.274], [2.829, -9.8, 10.274], [-4.041, -2.8, 10.274], [0.404, -1.4, 10.274], [-3.233, -5.6, 10.274], [1.212, -4.2, 10.274], [-0.606, -6.3, 9.411], [-5.86, -4.9, 9.411], [0.202, -9.1, 9.411], [-5.052, -7.7, 9.411], [-2.223, -0.7, 9.411], [-4.243, -10.5, 9.411], [-1.414, -3.5, 9.411], [-6.668, -2.1, 9.411], [-2.829, -7.0, 7.8], [1.616, -5.6, 7.8], [-2.021, -9.8, 7.8], [2.425, -8.4, 7.8], [-4.445, -1.4, 7.8], [0.0, 0.0, 7.8], [-3.637, -4.2, 7.8], [0.808, -2.8, 7.8], [-1.01, -4.9, 6.976], [-6.264, -3.5, 6.976], [-0.202, -7.7, 6.976], [-5.456, -6.3, 6.976], [0.606, -10.5, 6.976], [-4.647, -9.1, 6.976], [-1.819, -2.1, 6.976], [-7.072, -0.7, 6.976]]}}], "notes_on_the_results": {"notes": ["the sheet is polar, so its ionisation energy and affinity are those of the side that faces the contact; on the free sheet's far side the vacuum level differs from that side's by +0.71 eV, in r²SCAN", "the sheet is chemically bound, by over 1 J/m², so mixed states may lie in its gap, and the barriers only say where the free sheet's edges would lie"]}, "run_times": ["starting structure from the learned potential PET-MAD, 2 runs (100 to 116 atoms): 82 to 95 s each on 16 vCPUs (AMD EPYC).", "r²SCAN+rVV10 relaxation in our DFT code, 2 runs (100 to 116 atoms): 706 to 768 s each on 60 vCPUs (AMD EPYC).", "r²SCAN+rVV10 single point in our DFT code, 2 runs (100 to 116 atoms): 197 to 220 s each on 60 vCPUs (AMD EPYC).", "r²SCAN+rVV10 single points on the whole and its two parts in our DFT code, 2 runs (100 to 116 atoms): 133 to 141 s each on 60 vCPUs (AMD EPYC)."]}